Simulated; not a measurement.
{"formula": "BaAu2SbSe4", "space_group": "I222", "property": "Mössbauer parameters", "of": {"nucleus": "197Au"}, "method": {"name": "r²SCAN+rVV10", "program": "dft", "known_error": "Those of linear gold(I) were 11 to 38% too small, and those of square-planar gold(III) up to 1.9 mm/s off, most of all where the measured one is near zero. These runs use the DFT code's usual PAW data, as the ground state did."}, "notes": ["The hyperfine field rests on the calculated magnetic order, leaves out its orbital and dipolar parts, which can be as large, and isn't given as a value. It has hardly been tested at this nucleus, and may be several times off.", "Spin–orbit coupling is left out, which can move the gradients at and beside Au and Sb. In our tests it moved some heavy elements' by next to nothing, and Bi's in Bi₂Se₃ by over half.", "The gradients are those of the magnetic state, whose order, uneven filling of the orbitals or slight distortion can give a site a gradient or an asymmetry that the structure's symmetry forbids."], "caution": "The crystal's structure or ground state is in some doubt; see the notes after the results.", "structure": {"cell": {"a": 6.837, "b": 8.07, "c": 8.426}, "sites": [["Ba", "2a", 0, 0, 0], ["Au", "4j", 0, 0.5, 0.1752], ["Sb", "2c", 0, 0, 0.5], ["Se", "8k", 0.2205, 0.189, 0.3133]], "relaxed_in": "r²SCAN+rVV10", "starting_structure": "a calculated one from the Alexandria database"}, "values": {"sites": {"Au": {"isomer_shift_mm_per_s": null, "quadrupole_splitting_mm_per_s": -4.17, "Vzz_1e21_V_per_m2": -39.2, "asymmetry": 0.12, "Vzz_axis": "towards a neighbouring Se", "contact_hyperfine_field_T": null}}}, "ground_state": {"method": "r²SCAN+rVV10", "program": "dft", "energy_above_hull_meV_per_atom": 120, "magnetic_order": "ferromagnetic", "kind_of_order_is_decided_in_this_method": false}, "notes_on_the_results": {"notes": ["The parameters are for atoms at rest. Velocities are for the γ ray of 77.3 keV. The splitting has the sign of eQVzz, for the ground level's tabulated quadrupole moment Q of +547 mb (Stone, IAEA, INDC(NDS)-0833, 2021).", "At Au the isomer shift comes out as +1.73 mm/s.", "At Au the calculation gives a contact hyperfine field of +1.8 T, counted as positive along the crystal's net spin moment.", "By Löwdin's projections in the DFT code, Au's d orbitals hold 9.71 electrons, and dxy + dx²−y² − (dxz + dyz)/2 − dz² is +0.19, with z along the axis of Vzz. These counts move charge from anions to cations, so they compare only between sites with like neighbours, and to about 0.03 electron. A positive imbalance makes Vzz more positive, but uneven p orbitals, which aren't counted, often outweigh it.", "The isomer shift is against a source in Pt, from the density at the nucleus by a straight line that is fitted to the measured shifts of 12 sites. It misses those by nearly a fifth of their range, so the shift isn't given as a value.", "The remaining notes are on the crystal's structure and ground state.", "The magnetic order is undecided, since no order with opposed spins was tried. DFT often gives a metal weak moments that the real one lacks, so this one's may not be real.", "Spin–orbit coupling takes the ground state's density of states at the Fermi level from 0.32 to 0.66 per eV per atom. So large a change may come from a sharp peak, and is then unreliable."]}, "run_times": {"this_property": ["r²SCAN+rVV10 single point with electric field gradients (8 atoms, 12×12×12 k-mesh, spin-polarised): 2.2 min on 16 vCPUs (Intel Xeon).", "r²SCAN+rVV10 single point with electric field gradients on a coarser k-mesh as a check (8 atoms, 768 k-points, spin-polarised): 75 s on 16 vCPUs (Intel Xeon).", "r²SCAN+rVV10 single point (8 atoms, 360 k-points, spin-polarised): 46 s on 16 vCPUs (AMD EPYC).", "Together these used 68 vCPU-minutes."]}}